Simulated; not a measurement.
{"layers_of": "AlF", "formula": "AlF", "series": "Only the coverage changes.", "face": "Mo(111)", "about": "Part of a network of reactions for the thermal atomic layer deposition of Mo on itself. The slab was cut from the crystal at rev-vdW-DF2's lattice (a = 3.149 Å), and is 9.7 Å thick, with its lowest 50% of atoms held. In rev-vdW-DF2 its surface energy is 8% above that of the lowest face that was tried, (110). In rev-vdW-DF2's tests of this slab with Cl, CO and an adatom, a finer k-mesh than the energies' moved an energy of adsorption by up to 0.03 eV (1.5%), a wider cell (where the site was the same) by 0.010 eV (0.6%), and more held layers by 0.06 eV (3.7%), where the percentages are of those energies' mean size.", "method": "Plane-wave PAW DFT in our DFT code. rev-vdW-DF2 made the structures and vibrations, from starts that learned potentials proposed, and r²SCAN+rVV10, optB88-vdW and RPBE are single points on those structures. optB88-vdW is close kin to rev-vdW-DF2, so their agreement shows little. RPBE has no dispersion, so it binds large fragments too weakly, to the slab and to each other. A star marks what is adsorbed. Energies are electronic, with no zero-point energy unless they say so. PET-MAD ran with D3 dispersion. The slab is Mo84, with its lowest 42 atoms held, in a cell of 1.20 nm² by 27.5 Å, with a dipole correction. Its k-mesh is 2×2 shifted for structures and 3×3 shifted for energies, which are extrapolated from a Gaussian smearing of 0.2 eV. Each energy had a search for lower electronic states. rev-vdW-DF2's also tested for a magnet, and the other methods have spin only where it found one. Each layer is the lowest that was found with every copy whole and touching the slab, and with no atom of the slab over about 1.8 Å from its site. It has to repeat with the cell, so an order that doesn't fit is missed. Copies may not come within bonding distance, of about 1.25 single bonds, except by metal, Si or B atoms, or as bare P. Nothing here tests a layer against breaking up, or against a compound of the film.", "known_errors": ["Against 9 binding energies of H, O and small molecules on Ru, Rh and Ir, derived from measurements, the mean absolute error was 0.33 eV (29% of the mean size) in rev-vdW-DF2, 0.49 (43%) in r²SCAN+rVV10, 0.33 (29%) in optB88-vdW and 0.29 (25%) in RPBE. In rev-vdW-DF2, all of them were too strong. RPBE's error is mostly that of NH₃ and two alkanes, which it binds too weakly or not at all. In rev-vdW-DF2, 7 differences between them of over 0.2 eV (0.61 on average) were 25% off, and 100% had the right sign. So rev-vdW-DF2 missed our pass mark (0.2 eV and 25%, with differences under 50% off and 85% right in sign). Trends between faces are barely tested. No measured case had a halogen, a precursor or a large ligand, or was on Mo or a compound.", "Against the 7 densest layers seen in vacuum on Ru and Rh, the mean absolute error was 0.10 of a layer (17% of the mean size) in rev-vdW-DF2, 0.14 (23%) in r²SCAN+rVV10, 0.10 (17%) in optB88-vdW and 0.08 (14%) in RPBE. Ours end where one more molecule binds by under 30 kT, partly at assumed temperatures, and Cl's and Br's were 56% and 31% too dense in rev-vdW-DF2, though slow sticking may limit the measured ones. Against 2 measured falls of binding with coverage on Ru, the mean absolute error was 0.18 eV (41% of the mean size) in rev-vdW-DF2, 0.15 (34%) in r²SCAN+rVV10, 0.18 (40%) in optB88-vdW and 0.07 (16%) in RPBE. So rev-vdW-DF2 met our pass mark (20% in the layers, and 0.2 eV and 50% in the falls). No measured case was of a large ligand, or on Mo or a compound.", "For 42 random fragments and faces, a search twice as long from another seed differed by 0.010 eV a copy on average over 216 counts (4% of their mean change with coverage), and 0.24 at worst, where no atom of the slab had moved by over 0.8 Å. Where one had, it was 0.037 eV a copy on average over 69 counts (11% of their mean change with coverage), and 0.23 at worst.", "In 54 random cases with no spin in the narrower cells, VASP's r²SCAN+rVV10 gave the changes in a copy's mean energy with coverage within 0.011 eV of this program's on average (2.4% of their mean size), and 0.05 eV at worst."], "search": "At each count the learned potential PET-MAD began 64 to 96 relaxations, of ordered and random arrangements and of changes to the lowest. Another learned potential also ranked the lowest, with short anneals. DFT relaxed up to 4 of each count, and a lower one may exist.", "reaction": "AlF(g) → AlF*", "how_to_read": "A further copy's energy is the mean for those added since the row before. Structures have z from the clean slab's highest atom. Only the last listed copy vibrates, with everything else still, and it needn't be a typical one.", "clean_face_in_rev-vdW-DF2": {"sides_Å": [[11.78, 0.0], [-5.89, 10.2]], "repeats_of_its_smallest_cell": 7, "work_function_eV": 4.27, "highest_atoms_Å": "Mo 2.52 6.31 -1.44; Mo 5.88 3.40 -1.44; Mo 9.25 0.48 -1.44; Mo -1.69 4.86 -1.44; Mo 1.68 1.94 -1.44; Mo -0.85 9.23 -1.44; Mo 6.72 7.77 -1.44; Mo -0.01 6.80 -0.72; Mo 3.36 3.88 -0.72; Mo 6.73 0.97 -0.72; Mo 7.57 5.34 -0.72; Mo -0.85 2.43 -0.72; Mo -3.37 9.71 -0.72; Mo 4.20 8.26 -0.72; Mo 1.67 8.74 0.00; Mo 5.04 5.83 0.00; Mo 8.41 2.91 0.00; Mo -2.53 7.28 0.00; Mo 0.83 4.37 0.00; Mo 4.20 1.45 0.00; Mo -0.01 0.00 0.00"}, "layers": [{"copies": 1, "per_nm²": 0.8, "each_further_copy_eV": {"rev-vdW-DF2": -3.09, "r²SCAN+rVV10": -3.73, "optB88-vdW": -2.97, "RPBE": -2.71, "range": "1.02 eV, 33% of their mean size (0.76 eV without RPBE)", "signs": "agree"}, "in_rev-vdW-DF2": {"copies_by_their_bonds": {"Al to 7 Mo; F to 1 Mo": 1}, "bonds_to_the_slab_Å": {"Al–Mo": "2.64 to 3.10", "F–Mo": "2.23"}, "mean_bader_charge_e": 0.06, "work_function_eV": 4.44, "largest_move_of_a_slab_atom_Å": 0.15, "the_last_copy's_wavenumbers_cm-1": "117 158 163 222 244 533", "structure_Å": "Al 3.37 10.70 1.05; F 2.38 9.55 2.02"}}, {"copies": 4, "per_nm²": 3.3, "each_further_copy_eV": {"rev-vdW-DF2": -3.16, "r²SCAN+rVV10": -3.77, "optB88-vdW": -3.05, "RPBE": -2.75, "range": "1.02 eV, 32% of their mean size (0.72 eV without RPBE)", "signs": "agree"}, "mean_of_all_copies_eV": {"rev-vdW-DF2": -3.14, "r²SCAN+rVV10": -3.76, "optB88-vdW": -3.03, "RPBE": -2.74}, "in_rev-vdW-DF2": {"copies_by_their_bonds": {"Al to 7 Mo; F to 1 Mo": 4}, "bonds_to_the_slab_Å": {"Al–Mo": "2.65 to 3.18", "F–Mo": "2.22 to 2.28"}, "to_the_nearest_other_copy_Å": "3.64 to 4.33", "mean_bader_charge_e": 0.13, "work_function_eV": 4.85, "largest_move_of_a_slab_atom_Å": 0.25, "the_last_copy's_wavenumbers_cm-1": "115 157 165 211 234 571", "structure_Å": "Al 3.27 10.79 1.07; F 2.41 9.53 2.02; Al -1.75 4.88 1.05; F -0.26 4.56 2.02; Al 5.93 3.42 1.06; F 4.91 2.27 2.02; Al 6.75 7.71 1.06; F 6.34 9.12 2.07"}}, {"copies": 7, "per_nm²": 5.8, "each_further_copy_eV": {"rev-vdW-DF2": -2.98, "r²SCAN+rVV10": -3.56, "optB88-vdW": -2.89, "RPBE": -2.57, "range": "0.99 eV, 33% of their mean size (0.67 eV without RPBE)", "signs": "agree"}, "mean_of_all_copies_eV": {"rev-vdW-DF2": -3.07, "r²SCAN+rVV10": -3.67, "optB88-vdW": -2.97, "RPBE": -2.67}, "in_rev-vdW-DF2": {"copies_by_their_bonds": {"Al to 7 Mo; F to 1 Mo": 3, "Al to 7 Mo": 3, "Al to 3 Mo": 1}, "bonds_to_the_slab_Å": {"Al–Mo": "2.60 to 3.32", "F–Mo": "2.17 to 2.28"}, "to_the_nearest_other_copy_Å": "1.80 to 3.05", "contacts_of_bonding_length_between_copies": {"Al–Al": 3, "Al–F": 3}, "mean_bader_charge_e": 0.32, "work_function_eV": 5.32, "largest_move_of_a_slab_atom_Å": 0.26, "the_last_copy_is_bonded": "Al to 7 Mo; F to 1 Mo", "the_last_copy's_wavenumbers_cm-1": "121 162 189 217 232 616", "structure_Å": "Al -1.59 4.71 1.09; F -2.37 5.93 2.09; Al 9.06 0.51 1.16; F 9.59 0.39 2.75; Al 1.75 1.94 1.21; F 0.76 0.72 2.07; Al 5.97 3.37 1.08; F 5.07 3.62 2.79; Al 3.45 3.97 2.09; F 2.37 2.75 2.84; Al 2.48 6.38 1.08; F 2.89 5.53 2.79; Al -0.78 9.40 1.08; F -1.86 8.44 2.09"}}, {"copies": 9, "per_nm²": 7.5, "each_further_copy_eV": {"rev-vdW-DF2": -2.92, "r²SCAN+rVV10": -3.43, "optB88-vdW": -2.86, "RPBE": -2.56, "range": "0.87 eV, 30% of their mean size (0.57 eV without RPBE)", "signs": "agree"}, "mean_of_all_copies_eV": {"rev-vdW-DF2": -3.04, "r²SCAN+rVV10": -3.62, "optB88-vdW": -2.95, "RPBE": -2.64}, "in_rev-vdW-DF2": {"copies_by_their_bonds": {"Al to 7 Mo": 5, "Al to 7 Mo; F to 1 Mo": 2, "Al to 2 Mo": 1, "Al to 1 Mo": 1}, "bonds_to_the_slab_Å": {"Al–Mo": "2.61 to 3.32", "F–Mo": "2.18 to 2.23"}, "to_the_nearest_other_copy_Å": "1.79 to 3.17", "contacts_of_bonding_length_between_copies": {"Al–F": 5, "Al–Al": 6}, "mean_bader_charge_e": 0.38, "work_function_eV": 5.69, "largest_move_of_a_slab_atom_Å": 0.25, "the_last_copy_is_bonded": "Al to 7 Mo; F to 1 Mo", "the_last_copy's_wavenumbers_cm-1": "129 156 172 217 234 572", "structure_Å": "Al -1.63 4.70 1.12; F -1.83 4.12 2.90; Al 6.60 7.60 1.18; F 6.95 8.00 2.77; Al 9.17 0.50 1.11; F 9.35 1.14 2.86; Al 1.75 1.99 1.23; F 0.70 0.85 2.12; Al 6.01 3.38 1.11; F 5.07 3.63 2.78; Al 2.48 6.43 1.09; F 2.85 5.57 2.79; Al 3.46 4.02 2.09; F 2.39 2.81 2.85; Al 8.66 2.83 2.72; F 7.69 2.99 4.05; Al -0.80 9.35 1.12; F -1.74 8.22 2.12"}}, {"copies": 11, "per_nm²": 9.2, "each_further_copy_eV": {"rev-vdW-DF2": -2.69, "r²SCAN+rVV10": -3.31, "optB88-vdW": -2.61, "RPBE": -2.18, "range": "1.13 eV, 42% of their mean size (0.70 eV without RPBE)", "signs": "agree"}, "mean_of_all_copies_eV": {"rev-vdW-DF2": -2.98, "r²SCAN+rVV10": -3.57, "optB88-vdW": -2.88, "RPBE": -2.56}, "in_rev-vdW-DF2": {"copies_by_their_bonds": {"Al to 7 Mo": 7, "Al to 3 Mo": 4}, "bonds_to_the_slab_Å": {"Al–Mo": "2.59 to 3.29"}, "to_the_nearest_other_copy_Å": "1.74 to 1.85", "contacts_of_bonding_length_between_copies": {"Al–F": 10, "Al–Al": 12}, "mean_bader_charge_e": 0.38, "work_function_eV": 5.42, "largest_move_of_a_slab_atom_Å": 0.3, "the_last_copy_is_bonded": "Al to 3 Mo", "the_last_copy's_wavenumbers_cm-1": "93 138 150 221 336 803", "structure_Å": "Al 6.06 3.28 1.04; F 5.28 3.37 2.76; Al -1.58 4.88 1.32; F -1.03 5.99 2.96; Al -1.06 2.15 2.10; F -1.59 3.64 2.86; Al 2.65 6.37 1.32; F 3.30 5.31 2.90; Al 9.06 0.29 1.07; F 9.57 0.91 2.77; Al 3.64 3.78 2.10; F 2.68 2.53 2.88; Al -0.95 9.45 1.07; F -0.64 8.72 2.77; Al -0.01 7.14 2.12; F 1.60 7.03 2.84; Al 1.68 1.84 1.32; F 0.44 1.67 2.88; Al 6.63 8.02 1.08; F 6.90 7.34 2.76; Al 7.43 5.67 2.17; F 7.68 4.88 3.61"}}, {"copies": 14, "per_nm²": 11.6, "each_further_copy_eV": {"rev-vdW-DF2": -2.71, "r²SCAN+rVV10": -3.48, "optB88-vdW": -2.64, "RPBE": -2.25, "range": "1.23 eV, 44% of their mean size (0.84 eV without RPBE)", "signs": "agree"}, "mean_of_all_copies_eV": {"rev-vdW-DF2": -2.92, "r²SCAN+rVV10": -3.55, "optB88-vdW": -2.83, "RPBE": -2.49}, "in_rev-vdW-DF2": {"copies_by_their_bonds": {"Al to 7 Mo": 5, "Al to 1 Mo": 3, "Al to 4 Mo": 2, "Al to 2 Mo": 2, "Al to 6 Mo": 1, "Al to 7 Mo; F to 1 Mo": 1}, "bonds_to_the_slab_Å": {"Al–Mo": "2.59 to 3.32", "F–Mo": "2.26"}, "to_the_nearest_other_copy_Å": "1.80 to 2.56", "contacts_of_bonding_length_between_copies": {"Al–Al": 21, "Al–F": 12}, "mean_bader_charge_e": 0.37, "work_function_eV": 5.22, "largest_move_of_a_slab_atom_Å": 0.35, "the_last_copy_is_bonded": "Al to 4 Mo", "the_last_copy's_wavenumbers_cm-1": "170 194 216 231 358 463", "structure_Å": "Al 5.93 3.52 1.05; F 6.32 3.86 2.94; Al 1.62 2.05 1.10; F 1.38 1.09 2.72; Al 2.43 6.59 1.19; F 1.41 6.77 2.90; Al 7.00 1.03 1.85; F 6.15 1.25 3.48; Al -3.25 10.03 2.32; F -3.34 8.67 3.51; Al 8.15 3.65 2.85; F 8.60 2.69 4.14; Al -1.73 4.75 1.04; F -0.50 4.98 2.43; Al 6.67 7.61 1.03; F 6.74 7.12 2.79; Al -0.83 9.27 0.99; F -0.30 8.75 2.69; Al -3.17 6.94 2.85; F -3.44 5.32 3.62; Al 9.39 0.50 1.12; F 10.76 0.13 2.16; Al -0.30 6.89 2.36; F -1.51 6.88 3.72; Al 4.51 1.82 2.90; F 3.60 0.64 3.81; Al 3.27 4.13 1.87; F 3.75 3.35 3.52"}}, {"copies": 15, "per_nm²": 12.5, "each_further_copy_eV": {"rev-vdW-DF2": -2.61, "r²SCAN+rVV10": -3.31, "optB88-vdW": -2.49, "RPBE": -2.12, "range": "1.19 eV, 45% of their mean size (0.82 eV without RPBE)", "signs": "agree"}, "mean_of_all_copies_eV": {"rev-vdW-DF2": -2.9, "r²SCAN+rVV10": -3.53, "optB88-vdW": -2.81, "RPBE": -2.47}, "in_rev-vdW-DF2": {"copies_by_their_bonds": {"Al to 7 Mo": 6, "Al to 1 Mo": 3, "Al to 3 Mo": 2, "Al to 4 Mo": 2, "Al to 6 Mo": 1, "Al to 2 Mo": 1}, "bonds_to_the_slab_Å": {"Al–Mo": "2.54 to 3.27"}, "to_the_nearest_other_copy_Å": "1.78 to 1.97", "contacts_of_bonding_length_between_copies": {"Al–Al": 28, "Al–F": 14}, "mean_bader_charge_e": 0.4, "work_function_eV": 5.12, "largest_move_of_a_slab_atom_Å": 0.41, "the_last_copy_is_bonded": "Al to 3 Mo", "the_last_copy's_wavenumbers_cm-1": "210 224 322 378 418 541", "structure_Å": "Al 9.33 0.27 1.13; F 10.22 0.55 2.78; Al 2.42 6.55 1.20; F 1.41 6.76 2.91; Al 6.59 7.66 1.03; F 6.66 6.85 2.68; Al 5.97 3.43 1.00; F 5.22 4.54 2.32; Al -3.47 9.55 2.11; F -3.48 8.38 3.58; Al 3.36 4.06 1.93; F 3.56 3.10 3.55; Al 8.56 6.75 2.81; F 8.31 5.17 3.66; Al -0.89 9.29 1.00; F -0.34 8.73 2.71; Al 6.87 1.10 1.94; F 5.78 1.06 3.49; Al 1.66 1.97 1.07; F 0.78 2.09 2.91; Al -0.29 6.91 2.34; F -1.52 6.75 3.67; Al -1.78 4.87 0.99; F -0.42 4.98 2.32; Al 4.19 1.56 2.81; F 3.03 0.46 3.56; Al 8.40 3.47 3.00; F 7.52 2.72 4.22; Al -0.87 2.15 2.25; F -1.68 3.02 3.62"}}, {"copies": 16, "per_nm²": 13.3, "each_further_copy_eV": {"rev-vdW-DF2": -2.23, "r²SCAN+rVV10": -2.93, "optB88-vdW": -2.1, "RPBE": -1.75, "range": "1.18 eV, 52% of their mean size (0.83 eV without RPBE)", "signs": "agree"}, "mean_of_all_copies_eV": {"rev-vdW-DF2": -2.86, "r²SCAN+rVV10": -3.49, "optB88-vdW": -2.77, "RPBE": -2.42}, "in_rev-vdW-DF2": {"copies_by_their_bonds": {"Al to 7 Mo": 7, "Al to 3 Mo": 4, "Al to 1 Mo": 3, "Al to 4 Mo": 1, "Al to 2 Mo": 1}, "bonds_to_the_slab_Å": {"Al–Mo": "2.54 to 3.28"}, "to_the_nearest_other_copy_Å": "1.77 to 2.66", "contacts_of_bonding_length_between_copies": {"Al–Al": 30, "Al–F": 15}, "mean_bader_charge_e": 0.39, "work_function_eV": 5.07, "largest_move_of_a_slab_atom_Å": 0.33, "the_last_copy_is_bonded": "Al to 3 Mo", "the_last_copy's_wavenumbers_cm-1": "97 114 158 185 210 799", "structure_Å": "Al 9.24 0.47 1.01; F 10.11 0.65 2.74; Al 2.24 6.35 1.18; F 1.28 6.59 2.98; Al 6.65 7.60 0.99; F 6.67 6.73 2.67; Al 5.96 3.52 1.01; F 5.23 4.38 2.54; Al -3.51 9.43 2.13; F -3.51 8.27 3.61; Al 3.44 4.05 1.99; F 3.39 3.06 3.58; Al -3.27 6.63 2.84; F -3.57 4.99 3.68; Al -0.85 9.28 1.05; F -0.37 8.66 2.78; Al 6.75 1.24 2.15; F 5.51 1.04 3.64; Al 1.67 1.92 1.04; F 0.80 2.09 2.90; Al -0.37 6.85 2.38; F -1.60 6.63 3.72; Al -1.79 4.88 0.93; F -0.50 4.91 2.30; Al 3.99 1.51 2.85; F 2.83 0.38 3.57; Al 8.46 3.44 2.81; F 7.62 2.12 3.65; Al -0.83 2.18 2.21; F -1.70 3.04 3.57; Al 4.04 8.14 2.00; F 4.18 8.12 3.66"}}], "denser_layers": "With 17 copies PET-MAD's relaxations left no such layer: a copy broke up (32 starts). DFT didn't try that count. So the last row is where the search ended, and a real layer may saturate before or after it.", "lower_structures": ["In rev-vdW-DF2, with 15 in the cell, a start in which a copy broke up ended 0.38 eV a cell lower, so that layer is at best metastable."], "whether_the_methods_agree_on_further_copies": {"margin_eV": 0.05, "on_each_member's_sign": {"agree": 8, "disagree": 0}, "on_each_pair's_order": {"agree": 23, "disagree": 0, "too_close_to_tell": 5}}, "run_times": ["a search for a fragment's layers with the learned potential PET-MAD (126 atoms): 1,945 s on 16 vCPUs (AMD EPYC).", "anneals by molecular dynamics, and relaxations with a learned potential, and not DFT, 8 runs (86 to 116 atoms): 76 to 137 s each on one shared H100.", "relaxations with a learned potential, and not DFT, 8 runs (86 to 116 atoms): 1 to 2 s each on one shared H100.", "rev-vdW-DF2 relaxation of a slab in our DFT code, 32 runs (84 to 116 atoms): 71 to 582 s each on 16 vCPUs (AMD EPYC, Intel Xeon).", "rev-vdW-DF2 single point on a slab in our DFT code, with a search for lower electronic states, 10 runs (84 to 116 atoms): 73 to 1,465 s each on 16 vCPUs (AMD EPYC, Intel Xeon).", "r²SCAN+rVV10 single point on a slab in our DFT code, with a search for lower electronic states, 9 runs (84 to 116 atoms): 220 to 1,084 s each on 16 vCPUs (AMD EPYC, Intel Xeon).", "optB88-vdW single point on a slab in our DFT code, with a search for lower electronic states, 9 runs (84 to 116 atoms): 70 to 351 s each on 16 vCPUs (AMD EPYC, Intel Xeon).", "RPBE single point on a slab in our DFT code, with a search for lower electronic states, 9 runs (84 to 116 atoms): 70 to 231 s each on 16 vCPUs (AMD EPYC, Intel Xeon).", "rev-vdW-DF2 force constants of an adsorbate by finite differences in our DFT code, 8 runs (86 to 116 atoms): 307 to 786 s each on 16 vCPUs (AMD EPYC, Intel Xeon)."]}